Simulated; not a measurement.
{"series": "Capture at the levels of v_N–H_i in wurtzite GaN", "what_changes": "the charge", "about": "These values are gathered from the members' own records, and the series may have further members that aren't given here. A pair of members is compared in the methods that have both. The methods disagree on it if two put it in opposite orders, each by more than any stated margin, and it's otherwise too close to tell if one is within that margin. Signs are counted likewise. A percentage is null where the mean size is within the margin. Agreement between methods doesn't show that they're right.", "quantities": [{"quantity": "the level above the valence band, in eV", "methods_and_checks": ["DFT, in supercells of 120 to 224 sites, with the screened hybrid HSE06, r²SCAN with 1/ε∞ of exact exchange (DD-r²SCAN), the middle-range hybrid HISS and plain r²SCAN. Each has its own band edges and its own curves, along the line between the two charges' minima. A small v is a vacancy. HSE06's levels passed their lab check, missing 55 measured ones, mostly in Si, Ge and GaN, by 0.13 eV on average (10% of the gap), while HISS's and r²SCAN's failed it. HSE06's differences within a host missed by 0.14 eV, nearly their own mean size, its only three in oxides were about 0.4 eV too shallow, and no gate oxide or silicon nitride was checked."], "members": [{"member": "(+2/+1)", "note": "+1 is never the stable charge. Its own record has further notes.", "HSE06": 2.53, "DD-r²SCAN": 2.73, "HISS": 3.02, "r²SCAN": 1.87}, {"member": "(+1/0)", "note": "+1 is never the stable charge.", "HSE06": 2.06, "DD-r²SCAN": 2.34, "HISS": 2.53, "r²SCAN": 1.5}], "agreement": {"margin": 0.03, "all methods": {"on_each_member's_sign": {"disagree": 0}, "on_each_pair's_order": {"disagree": 0}}, "DD-r²SCAN against HSE06": {"on_each_member's_sign": {"disagree": 0}, "on_each_pair's_order": {"disagree": 0}, "mean_difference": 0.24, "mean_absolute_difference_as_percent_of_the_mean_size": 10.5, "mean_absolute_difference_in_changes_between_members_as_percent_of_their_mean_size": 17.0}, "HISS against HSE06": {"on_each_member's_sign": {"disagree": 0}, "on_each_pair's_order": {"disagree": 0}, "mean_difference": 0.48, "mean_absolute_difference_as_percent_of_the_mean_size": 20.9, "mean_absolute_difference_in_changes_between_members_as_percent_of_their_mean_size": 4.3}, "r²SCAN against HSE06": {"on_each_member's_sign": {"disagree": 0}, "on_each_pair's_order": {"disagree": 0}, "mean_difference": -0.61, "mean_absolute_difference_as_percent_of_the_mean_size": 26.6, "mean_absolute_difference_in_changes_between_members_as_percent_of_their_mean_size": 21.3}}}, {"quantity": "the mean of the two charges' relaxation energies, in eV", "methods_and_checks": ["DFT, in supercells of 120 to 224 sites, with the screened hybrid HSE06, r²SCAN with 1/ε∞ of exact exchange (DD-r²SCAN), the middle-range hybrid HISS and plain r²SCAN. Each has its own band edges and its own curves, along the line between the two charges' minima. A small v is a vacancy. These missed their lab check: 20 in HSE06, mostly in GaN, were too large by 0.17 eV on average (53% of their mean), as an offset and not a factor, though changes within a host were good to 28%."], "members": [{"member": "(+2/+1)", "note": "+1 is never the stable charge. Its own record has further notes. HSE06's, DD-r²SCAN's, HISS's and r²SCAN's rest on an extended curve.", "HSE06": 1.13, "DD-r²SCAN": 1.21, "HISS": 1.23}, {"member": "(+1/0)", "note": "+1 is never the stable charge.", "HSE06": 1.07, "DD-r²SCAN": 1.1, "HISS": 1.19, "r²SCAN": 0.98}]}, {"quantity": "the classical barrier to capturing an electron, in eV, where the level is in the gap and the curves give one under 2.5", "methods_and_checks": ["DFT, in supercells of 120 to 224 sites, with the screened hybrid HSE06, r²SCAN with 1/ε∞ of exact exchange (DD-r²SCAN), the middle-range hybrid HISS and plain r²SCAN. Each has its own band edges and its own curves, along the line between the two charges' minima. A small v is a vacancy. These missed their lab check: half of 16 in HSE06 were 0.12 to 2.3 eV where the measured activation energy is under 0.09, so a high one doesn't show that the real capture is slow."], "members": [{"member": "(+2/+1)", "note": "+1 is never the stable charge. Its own record has further notes. HSE06's, DD-r²SCAN's, HISS's and r²SCAN's rest on an extended curve.", "HSE06": 0.04, "DD-r²SCAN": 0.01, "HISS": 0.0, "r²SCAN": 0.1}, {"member": "(+1/0)", "note": "+1 is never the stable charge. HSE06's and DD-r²SCAN's rest on an extended curve.", "HSE06": 0.0, "DD-r²SCAN": 0.02, "HISS": 0.03, "r²SCAN": 0.01}], "agreement": {"margin": 0.03, "all methods": {"on_each_member's_sign": {"agree": 0, "disagree": 0}, "on_each_pair's_order": {"agree": 0, "disagree": 0}}, "DD-r²SCAN against HSE06": {"on_each_member's_sign": {"agree": 0, "disagree": 0}, "on_each_pair's_order": {"agree": 0, "disagree": 0}, "mean_difference": -0.005, "mean_absolute_difference_as_percent_of_the_mean_size": null, "mean_absolute_difference_in_changes_between_members_as_percent_of_their_mean_size": 125.0}, "HISS against HSE06": {"on_each_member's_sign": {"agree": 0, "disagree": 0}, "on_each_pair's_order": {"agree": 0, "disagree": 0}, "mean_difference": -0.005, "mean_absolute_difference_as_percent_of_the_mean_size": null, "mean_absolute_difference_in_changes_between_members_as_percent_of_their_mean_size": 175.0}, "r²SCAN against HSE06": {"on_each_member's_sign": {"disagree": 0}, "on_each_pair's_order": {"disagree": 0}, "mean_difference": 0.035, "mean_absolute_difference_as_percent_of_the_mean_size": null, "mean_absolute_difference_in_changes_between_members_as_percent_of_their_mean_size": 125.0}}}, {"quantity": "the classical barrier to capturing a hole, in eV, where the level is in the gap and the curves give one under 2.5", "methods_and_checks": ["DFT, in supercells of 120 to 224 sites, with the screened hybrid HSE06, r²SCAN with 1/ε∞ of exact exchange (DD-r²SCAN), the middle-range hybrid HISS and plain r²SCAN. Each has its own band edges and its own curves, along the line between the two charges' minima. A small v is a vacancy. These missed their lab check: half of 16 in HSE06 were 0.12 to 2.3 eV where the measured activation energy is under 0.09, so a high one doesn't show that the real capture is slow."], "members": [{"member": "(+2/+1)", "note": "+1 is never the stable charge. Its own record has further notes.", "HSE06": 0.66, "DD-r²SCAN": 0.88, "r²SCAN": 0.19}, {"member": "(+1/0)", "note": "+1 is never the stable charge.", "HSE06": 0.39, "DD-r²SCAN": 0.6, "HISS": 0.61, "r²SCAN": 0.11}]}]}